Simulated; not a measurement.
{"formula": "Nb3Mn8Ga", "space_group": "P3m1", "property": "Bader charges", "method": {"name": "r²SCAN, with Bader's analysis of the density", "program": "our DFT code", "known_error": "In our tests on over 100 crystals, our DFT code's and VASP's mean charges of an element differed by 0.01 e in the median, and by about 0.3 e at most, in perchlorates, where our DFT code's match a calculation with all the electrons."}, "notes": ["Sites are numbered by element in the order of the structure's list, and are given only where an element's atoms differ by 0.05 e or more.", "A Bader charge is not an oxidation state: in a salt it's usually smaller, and in an alloy it also counts how the atoms share the space.", "Our own script averages the atoms' charges, and gives any maximum of the density on a bond between two like atoms of a non-metal or metalloid to those atoms.", "Electrons between the atoms, as in an electride, count as an atom's unless the density has a maximum there.", "The remaining notes are on the crystal's structure and ground state.", "A non-collinear magnetic order, of which none was calculated, may be lower.", "r²SCAN can give a metal moments that are too large, or that the real one lacks, and can choose the wrong order."], "caution": "The crystal's structure or ground state is in some doubt; see the notes after the results.", "structure": {"cell": {"a": 5, "c": 7.933}, "sites": [["Nb", "1a", 0, 0, 0], ["Nb", "1a", 0, 0, 0.3555], ["Nb", "1b", "1/3", "2/3", 0.5032], ["Mn", "1c", "2/3", "1/3", 0.4263], ["Mn", "1c", "2/3", "1/3", 0.9275], ["Mn", "3d", 0.4951, 0.5049, 0.1778], ["Mn", "3d", 0.8386, 0.1614, 0.6798], ["Ga", "1b", "1/3", "2/3", 0.866]], "relaxed_in": "r²SCAN", "starting_structure": "a calculated one, made by putting other elements into a structure from the Materials Project or the Crystallography Open Database and relaxing it with the learned potential PET-OMat"}, "values": {"mean_charges_e": {"Nb": 0.68, "Mn": -0.23, "Ga": -0.2}, "charges_of_unlike_sites_e": {"Mn1": -0.32, "Mn2": -0.21, "Mn3": -0.24, "Mn4": -0.19}, "mean_basin_volumes_Å3": {"Nb": 16.0, "Mn": 13.4, "Ga": 16.1}}, "ground_state": {"method": "r²SCAN", "program": "our DFT code", "energy_above_hull_meV_per_atom": 66, "magnetic_order": "antiferromagnetic"}, "notes_on_the_results": {"notes": ["The remaining notes are on the crystal's structure and ground state.", "In its magnetic order, a distortion strains the crystal by up to 1.4% and shifts atoms by up to 0.10 Å, which is averaged out in the structure that is given."]}, "run_times": {"this_property": ["Our DFT code, r²SCAN single point with Bader charges (24 atoms, 280 k-points, spin-polarised): 3.3 min on 16 vCPUs (AMD EPYC)."]}}